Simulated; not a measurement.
{"formula": "LaGd3O4Cl4", "space_group": "Amm2", "property": "band gap", "method": {"name": "HSE06, without phonons or spin–orbit coupling", "program": "dft", "known_error": "In our tests on crystals other than halides to which it gave 4 to 6 eV, HSE06 missed 14 measured band gaps by 0.4 eV on average, nearly always too narrow, and 28 edges of absorption by as much, either way."}, "notes": ["HSE06 with spin–orbit coupling isn't set up here for magnets.", "The remaining notes are on the crystal's structure and ground state.", "r²SCAN can choose the wrong magnetic order, or give one to a crystal that really has none."], "caution": "The crystal's structure or ground state is in some doubt; see the notes after the results.", "values": {"band_gap_eV": 5.95, "gap_type": "direct", "valence_top_at": "Γ", "conduction_bottom_at": "Γ", "least_direct_gap_eV": 5.95, "band_gap_with_spin_orbit_eV": null}, "structure": {"cell": {"a": 3.976, "b": 7.954, "c": 13.685}, "sites": [["La", "2a", 0, 0, 0], ["Gd", "2a", 0, 0, 0.4911], ["Gd", "4e", 0.5, 0.2499, 0.8249], ["O", "2b", 0.5, 0, 0.408], ["O", "2b", 0.5, 0, 0.9073], ["O", "4d", 0, 0.2454, 0.4075], ["Cl", "2a", 0, 0, 0.2262], ["Cl", "2a", 0, 0, 0.7268], ["Cl", "4e", 0.5, 0.2415, 0.5949]], "relaxed_in": "r²SCAN", "starting_structure": "a calculated one from the Materials Project"}, "ground_state": {"method": "r²SCAN", "program": "dft", "energy_above_hull_meV_per_atom": 8, "band_gap_eV": 4.42, "magnetic_order": "ferrimagnetic", "kind_of_order_is_decided_in_this_method": false}, "notes_on_the_results": {"notes": ["Both edges belong to the majority spin.", "The remaining notes are on the crystal's structure and ground state.", "The magnetic order is undecided, since the lowest states are too close to rank with confidence."]}, "run_times": {"this_property": ["HSE06 single point with band energies (12 atoms, 45 k-points, bands at 11 k-points, spin-polarised): 97 s on 16 vCPUs (Intel Xeon)."]}}